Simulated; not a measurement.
{"formula": "CrFe4Ir", "space_group": "F-43m", "property": "magnetic moments under pressure", "method": {"name": "r²SCAN, from cells of slightly less and more volume with the shape and atoms relaxed, at 0 K", "program": "dft", "known_error": "In our tests of r²SCAN on three strongly magnetic metals, the net moment's fall with pressure was within 12% of the measured one in two of them, but three times too small in YFe₂, and in 29 crystals whose d ln m/d ln V was 1 or more, another meta-GGA found no magnetic order in half, and typically differed by a factor of two in the rest."}, "notes": ["The values leave out spin–orbit coupling.", "The remaining notes are on the crystal's structure and ground state.", "r²SCAN puts the magnetic metals Cr, Fe and Co too low in energy beside many of their compounds, so one that has been made can seem unstable, most of all where that element is among its competing phases.", "r²SCAN can give a metal moments that are too large, or that the real one lacks, and can choose the wrong order."], "structure": {"cell": {"a": 6.716}, "sites": [["Cr", "4a", 0, 0, 0], ["Fe", "16e", 0.6245, 0.6245, 0.6245], ["Ir", "4c", 0.25, 0.25, 0.25]], "relaxed_in": "r²SCAN", "starting_structure": "a calculated one from the Alexandria database"}, "values": {"log_moment_slope_with_log_volume": 0.77, "hydrostatic_bulk_modulus_GPa": 175}, "ground_state": {"method": "r²SCAN", "program": "dft", "energy_above_hull_meV_per_atom": 113, "magnetic_order": "ferrimagnetic"}, "notes_on_the_results": {"notes": ["With 2% less and more volume (steps of 0.02 in ln V), and the shape and atoms relaxed, in the same magnetic order, the pressure changes by +3.69 and −3.32 GPa, which is a bulk modulus of 175 GPa.", "The integral of the spin density's size, which is 2.61 μB per atom, changes by −1.51% when squeezed and by +1.56% when stretched, so d ln m/d ln V is 0.77. The net moment changes by −0.053 and +0.070 μB per formula unit."]}, "run_times": {"this_property": ["r²SCAN relaxation in a fixed cell, 3 runs (6 atoms, 11×11×11 k-mesh, spin-polarised): from 5 s (1 step) to 21 s (3 steps) on 16 vCPUs, summing to 38 s."]}}